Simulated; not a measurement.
{"formula": "Eu4Ir", "space_group": "I4_1/amd", "property": "electric field gradients and quadrupole couplings", "method": {"name": "r²SCAN", "program": "dft", "known_error": "These runs use the DFT code's usual PAW data, as the ground state did."}, "notes": ["The gradients are for atoms at rest. Vzz is the tensor's principal value of largest size. A coupling is the size of eQVzz/h, for the isotope's tabulated quadrupole moment Q (Stone, IAEA, INDC(NDS)-0833, 2021).", "Spin–orbit coupling is left out, which can move the gradients at and beside Eu and Ir. In our tests it moved some heavy elements' by next to nothing, and Bi's in Bi₂Se₃ by over half.", "We haven't compared a gradient at Eu with measurement, so the known error doesn't cover it.", "The gradients are those of the magnetic state, whose order, uneven filling of the orbitals or slight distortion can give a site a gradient or an asymmetry that the structure's symmetry forbids. Where it makes a site's atoms differ, the largest is given. An NQR line leaves out the hyperfine field of that order, which would split it.", "The remaining notes are on the crystal's structure and ground state.", "r²SCAN puts Eu's filled 4f levels too high, which narrows the gap of a compound of divalent Eu or closes it, and its volume can be 5% too small.", "r²SCAN can choose the wrong magnetic order in a metal."], "caution": "Some of these results are doubtful; see the notes after them.", "values": {"sites": {"Eu": {"Vzz_1e21_V_per_m2": -5.82, "asymmetry": 0.83, "isotope": "151Eu", "quadrupole_coupling_size_MHz": 127, "highest_NQR_line_MHz": 34.5}, "Ir": {"Vzz_1e21_V_per_m2": -16.4, "asymmetry": 0.0, "Vzz_axis": "along c", "isotope": "191Ir", "quadrupole_coupling_size_MHz": 324, "highest_NQR_line_MHz": 162}}}, "structure": {"origin_choice": 2, "cell": {"a": 9.083, "c": 8.394}, "sites": [["Eu", "16h", 0, 0.0567, 0.197], ["Ir", "4a", 0, 0.75, 0.125]], "relaxed_in": "r²SCAN", "starting_structure": "a measured one from the Crystallography Open Database"}, "ground_state": {"method": "r²SCAN", "program": "dft", "energy_above_hull_meV_per_atom": 0, "magnetic_order": "ferromagnetic"}, "notes_on_the_results": {"notes": ["By Löwdin's projections in the DFT code, Ir's d orbitals hold 8.17 electrons, and dxy + dx²−y² − (dxz + dyz)/2 − dz² is −0.06, with z along the axis of Vzz. These counts move charge from anions to cations, so they compare only between sites with like neighbours, and to about 0.03 electron. A positive imbalance makes Vzz more positive, but uneven p orbitals, which aren't counted, often outweigh it.", "The gradient at Ir is less sure than the known error says.", "At Eu, a coarser mesh of k-points may change the gradient by up to a quarter, or by 0.04 × 10²¹ V/m² where it is small.", "Where the asymmetry is near 1, Vzz's sign and axis say little.", "The remaining notes are on the crystal's structure and ground state.", "Its volume ends 7% smaller than in the measured structure from which it began, which is beyond the usual error."]}, "run_times": {"this_property": ["r²SCAN single point with electric field gradients (10 atoms, 1,215 k-points, spin-polarised): 2.0 min on 16 vCPUs (Intel Xeon).", "r²SCAN single point with electric field gradients on a coarser k-mesh as a check (10 atoms, 576 k-points, spin-polarised): 8.2 min on 4 vCPUs (Intel Xeon).", "r²SCAN single point (10 atoms, 256 k-points, spin-polarised): 56 s on 16 vCPUs (AMD EPYC).", "Together these used 80 vCPU-minutes."]}}